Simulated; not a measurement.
{"step": "AlH3* → AlH2* + H*", "face": "Ni(111)", "about": "Part of a network of reactions for the thermal atomic layer deposition of Ni on itself. The slab was cut from the crystal at rev-vdW-DF2's lattice (a = 3.497 Å), and is 6.1 Å thick, with its lowest 50% of atoms held. It's a magnet in rev-vdW-DF2, with up to 0.7 μB on an atom, and the learned potentials that proposed its structures take no spin. In rev-vdW-DF2's tests of this slab with Cl, CO and an adatom, a finer k-mesh than the energies' moved an energy of adsorption by up to 0.01 eV (0.8%), a wider cell (where the site was the same) by 0.007 eV (0.4%), and more held layers by 0.01 eV (0.6%), where the percentages are of those energies' mean size. r²SCAN+rVV10 makes the clean slab a stronger magnet than rev-vdW-DF2 does (0.81 μB an atom against 0.65), and can stand apart on it: counted from CH₄ and H₂, it puts a C atom 0.48 eV higher, against at most 0.13 on the pure metals without spin.", "method": "Plane-wave PAW DFT in our DFT code. rev-vdW-DF2 made the structures and vibrations, from starts that learned potentials proposed, and r²SCAN+rVV10, optB88-vdW and RPBE are single points on those structures. optB88-vdW is close kin to rev-vdW-DF2, so their agreement shows little, and RPBE has no dispersion, so it binds large fragments too weakly. A star marks what is adsorbed. Each fragment is alone in its cell on a clean face, where a film that grows is crowded and rough. Energies are electronic, with no zero-point energy unless they say so. The slab is Ni64, with its lowest 32 atoms held, in a cell of 0.85 nm² by 22.5 Å, with a dipole correction. Its k-mesh is 2×2 shifted for structures and 3×3 shifted for energies, which are extrapolated from a Gaussian smearing of 0.2 eV. Each energy had a search for lower electronic states. rev-vdW-DF2's also tested for a magnet, and the other methods have spin only where it found one. Wavenumbers are with the slab held still, so by the reduced mass the stretch of a bond to one of its atoms is too low, by up to about half where that atom is much the lighter. Reactants and products are each at their lowest found, and apart, from runs that aren't among those timed here. Free molecules and solids were relaxed in rev-vdW-DF2 too, in cells and meshes of their own, and each method has one cutoff for them and the slab. Atoms count as bonded within 1.22 times the sum of their covalent radii plus 0.1 Å, and hollows of different stacking aren't told apart.", "search": "The learned potential PET-MAD began 18 scans and 40 guesses with the bonds half made, and refined the lowest, which it also tried at 24 other places. Another learned potential climbed from 32 copies of the lowest tops. DFT tried 3 of the lowest paths, and a lower one may exist. Moves between sites and conformers are taken to be faster than the step. One calculator jumped between all these structures, which is the likely cause of any warning on its trajectory's energy.", "known_errors": ["Against 15 barriers of small molecules on Ru, Rh, Ir and NiAl, derived from measurements (three are those of functionals that match molecular beams, one of them RPBE), the mean absolute error was 0.41 eV (46% of the mean size) in rev-vdW-DF2, 0.50 (55%) in r²SCAN+rVV10, 0.35 (39%) in optB88-vdW and 0.16 (18%) in RPBE. On average rev-vdW-DF2 put the 7 from the gas 0.56 eV (77%) too low, the 5 splittings on the surface 0.29 eV (31%) too low and the 3 recombinations 0.28 eV (22%) too high. In rev-vdW-DF2, 29 differences between them of over 0.2 eV (0.87 on average) were 58% off, and 86% had the right sign. So rev-vdW-DF2 missed our pass mark (0.2 eV and 25%, with differences under 50% off and 85% right in sign). RPBE met it. Trends between faces are barely tested. No measured case had a halogen, a precursor or a large ligand, or was on Mo or a silicide.", "In all 26 whole reactions that were checked against tabulated enthalpies (of metal halides, carbonyls and RuO₄), all four methods put the way from the gaseous precursor to the film too far uphill, by a mean 1.6 to 1.9 eV a molecule (47% to 57% of the mean size). Their spread doesn't show this error, and how it's shared among the steps is unknown.", "A random 162 steps were searched again on PET-MAD alone, about three times as hard and from another seed. In rev-vdW-DF2 its top was over 0.1 eV lower (about 14% of a typical barrier) in 24, and that much higher in 11. Only 10 of the lower ones were converged saddles that lead to the products, and those were at most 0.5 eV lower.", "As a test of the program alone, VASP made r²SCAN+rVV10 single points on the same structures for 1099 steps of smaller fragments without spin. Its barriers differed from our DFT code's by a mean 0.004 eV (0.6% of their mean size), and by at most 0.03."], "outcome": "The top is a saddle that was converged on DFT's forces, with a negative curvature along its mode. DFT relaxations from its two sides gave the structures before and after it. Those could stop at 0.05 eV/Å, so either may be a shelf and no true minimum.", "top_above_the_reactants_eV": {"rev-vdW-DF2": 0.04, "r²SCAN+rVV10": 0.06, "optB88-vdW": 0.06, "RPBE": 0.04, "range": "0.02 eV, of values near zero (0.02 eV without RPBE)"}, "top_above_the_free_molecule_eV": {"rev-vdW-DF2": -2.45, "r²SCAN+rVV10": -2.72, "optB88-vdW": -2.26, "RPBE": -1.65, "range": "1.07 eV, 47% of their mean size (0.46 eV without RPBE)", "signs": "agree"}, "rates": {"about": "By transition-state theory, at kT/h over the highest in free energy of the top and the two sides, with no tunnelling, diffusion or count of equivalent paths. Where two fragments meet, a constant is per site, and is to be multiplied by both coverages. The adsorbate's atoms vibrate harmonically on a rigid slab, with imaginary modes and those under 50 cm⁻¹ raised to that, which understates the entropy of what is loosely bound.", "°C": [200, 300, 400], "forward": {"rev-vdW-DF2_zero_point_change_to_the_top_eV": -0.05, "rev-vdW-DF2_prefactor_over_the_top_at_300_°C_per_s": "1.1e+13", "log10_rate_constant_per_s": {"rev-vdW-DF2": [13.0, 13.1, 13.1], "r²SCAN+rVV10": [12.9, 13.0, 13.0], "optB88-vdW": [12.8, 12.9, 13.0], "RPBE": [13.0, 13.1, 13.1], "range": [0.2, 0.2, 0.1], "range_without_RPBE": [0.2, 0.2, 0.1]}}, "from_the_gas": {"about": "Of an ideal gas that is trapped at every collision, and then either leaves or takes this step, on 15 sites a nm².", "collisions_per_site_and_s_at_10_Pa": [15000.0, 13000.0, 12000.0], "log10_chance_per_collision": {"rev-vdW-DF2": [0.0, 0.0, 0.0], "r²SCAN+rVV10": [0.0, 0.0, 0.0], "optB88-vdW": [0.0, 0.0, 0.0], "RPBE": [0.0, 0.0, 0.0], "range": [0.0, 0.0, 0.0], "range_without_RPBE": [0.0, 0.0, 0.0]}}}, "in_rev-vdW-DF2": {"apart": {"AlH3*": "Al to 3 Ni; H to 1 Ni (×3)", "H*": "H to 3 Ni"}, "along_the_path": {"before": {"eV_against_the_top_on_the_structures_mesh": -0.03, "parting_Al1–H3_Å": 1.78, "bonded": "Al to 3 Ni; H to 1 Ni (×3)"}, "top": {"eV_against_the_top_on_the_structures_mesh": 0.0, "parting_Al1–H3_Å": 1.97, "bonded": "Al to 3 Ni; H to 1 Ni (×3)"}, "after": {"eV_against_the_top_on_the_structures_mesh": -1.02, "parting_Al1–H3_Å": 2.7, "bonded": "Al to 3 Ni; H to 3 Ni (×3)"}}, "at_the_top": {"bonds_to_the_slab_Å": {"Al1–Ni(s)": [2.29, 2.33, 2.34], "H2–Ni(s)": [1.58], "H3–Ni(s)": [1.55], "H4–Ni(s)": [1.6]}, "own_bonds_Å": {"Al1–H2": 1.81, "Al1–H3": 1.97, "Al1–H4": 1.78}, "bader_charge_e": 0.46, "bader_charges_e": {"Al1": 1.72, "H2": -0.44, "H3": -0.35, "H4": -0.47}, "work_function_eV": {"clean": 5.33, "with_it": 4.73}, "d_band_centre_of_the_bonded_atoms_when_clean_eV": -1.46, "moment_of_the_cell_μB": {"clean": 41.45, "with_it": 40.27}, "largest_move_of_a_slab_atom_Å": 0.11, "wavenumbers_cm-1": "430i 173 189 270 286 362 386 779 888 1386 1428 1544", "structure_Å": "Al1 0.00 0.00 1.80; H2 -0.15 1.80 1.64; H3 1.35 -1.38 1.42; H4 -1.57 -0.82 1.65; Ni(s) -1.40 -0.70 0.06; Ni(s) 1.25 -0.71 0.02; Ni(s) -0.07 1.57 0.08"}}, "notes": ["AlH2* has no energy, as it relaxed to AlH* + H*.", "Past the top further bonds part, to give Al* + 3 H*, so the path doesn't end at the equation's products, and any backward rate follows only from detailed balance.", "No barrier was sought between the gas and its adsorbed state."], "run_times": ["a search for a fragment's poses with the learned potential PET-MAD (68 atoms): 145 s on 16 vCPUs (AMD EPYC).", "a search for a step's saddles with the learned potential PET-MAD (68 atoms): 1,442 s on 16 vCPUs (Intel Xeon).", "rev-vdW-DF2 search for a saddle and its ends in our DFT code, with the learned potential PET-MAD choosing the steps (68 atoms): 1,757 s on 16 vCPUs (AMD EPYC).", "rev-vdW-DF2 relaxation of a slab in our DFT code (64 atoms): 78 s on 16 vCPUs (AMD EPYC).", "rev-vdW-DF2 single point on a slab in our DFT code, with a search for lower electronic states, 3 runs (64 to 68 atoms): 145 to 510 s each on 16 vCPUs (AMD EPYC, Intel Xeon).", "r²SCAN+rVV10 single point on a slab in our DFT code, with a search for lower electronic states, 2 runs (64 to 68 atoms): 550 to 2,973 s each on 16 vCPUs (Intel Xeon).", "optB88-vdW single point on a slab in our DFT code, with a search for lower electronic states, 2 runs (64 to 68 atoms): 158 to 342 s each on 16 vCPUs (AMD EPYC, Intel Xeon).", "RPBE single point on a slab in our DFT code, with a search for lower electronic states, 2 runs (64 to 68 atoms): 280 to 316 s each on 16 vCPUs (Intel Xeon).", "searches for saddles and their ends with a learned potential, and not DFT (68 atoms): 17 s on one shared H100.", "rev-vdW-DF2 force constants of an adsorbate by finite differences in our DFT code (68 atoms): 1,464 s on 16 vCPUs (Intel Xeon)."]}